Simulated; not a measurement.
{"material": "amorphous Al₁O₁.₀₉N₀.₂₇ on Si", "family": "amorphous insulators on silicon, germanium and other cubic channels", "design": {"channel": "Si", "host": "Al", "guest": null, "share": 0.1, "nitrogen": 0.2}, "what": "band alignment of amorphous Al₁O₁.₀₉N₀.₂₇ and Si(001), as the mean of 10 stacks", "method": "A stack is periodic, with two abrupt interfaces on Si(001), and has no native oxide, interlayer or hydrogen. No fixed charge is added. The insulator has just enough extra anions to take the electrons of the faces' cut bonds. The insulator was melted and quenched between the faces by the learned potential PET-MAD, with every mass set to 25 u, under restraints that keep the channel whole, its back bonds free of anions, the anions apart and the film unpolarised. Then r²SCAN relaxed it for up to about eight steps at one k-point, with the channel's inner planes held, and lined up the two sides by the potentials at their atoms. The insulator's edges are medians over 6 cells of the glass alone, which PET-MAD quenched and r²SCAN relaxed. They are from PBE0 with 1/ε∞ of exact exchange, in one snapshot of PET-MAD's zero-point and 300 K vibrations. The channel's edges are HSE06's at r²SCAN's lattice, with the valence edge raised as spin–orbit coupling raises r²SCAN's. The code is our DFT code, but for the channel's lattice and spin–orbit shift and the glass's ε∞, which are VASP's. VASP is version 6.6.1, in our patched build r9 for the channel, and our patched build r10 for the permittivity. Stacks and cells of the glass are tested by their structures, with limits of our own, and those that fail are left out of the means. A stack fails if no chain of bonds leads through its insulator, if it holds a molecule of N₂, or if it partly crystallised. A cell of the glass fails for either of the last two reasons, and also counts as partly crystallised if neighbouring cations' bond-order vectors q₆ overlap by over 0.5 on average. One with a bond between two anions is also run in r²SCAN on 2×2×2 k-points, and fails unless it has a gap of at least 0.5 eV there. Any that fail several tests are counted under only one. The method's own check against measurements was made without these tests. PET-MAD gives forces in two ways, as the gradient of its energy and by a quicker direct prediction, which needn't agree with it. The glass alone was quenched with the gradient. The stacks, and the glasses in the method's own check against measurements, were quenched with the direct forces. On average, the middles of the stacks' films are 96% as dense as the glass. The optical permittivity is from r²SCAN in VASP.", "check_against_measurements": {"summary": "This method failed its check, against internal photoemission from one group on 12 channels and photoemission from seven groups on silicon. Between channels, a change in the insulator's conduction edge over the channel's valence edge was 0.68 eV off (root mean square), where 0.5 was allowed and predicting no change gives 0.70. A change of insulator was 0.69 eV off for electrons, against 0.64, and 0.87 for holes, against 0.92. Without silica, both were about twice as far off as predicting no change. Against internal photoemission, the conduction edges of insulators other than silica lay 0.5 eV too low on silicon, on average, and 0.5 eV too high on germanium. Barriers for holes were 0.7 eV too high on average, and Al₂O₃'s and HfO₂'s on silicon 0.9 to 2.3 eV too high. Nine of the alloy channels weren't compared, SiGe among them. The channel's gap, which the barrier for electrons subtracts, is unchecked, as are the density, the permittivity and the bonds.", "properties": {}}, "caveats": ["The potential feels no long-range field, and it sets where the ions near the interface end up, and so the interface's dipole. Melting eight pairs again in r²SCAN moved their mean barriers by up to 0.7 eV, and the standard errors leave that out.", "A stack has a gap if r²SCAN gives it over 0.3 eV at its one k-point. The others are averaged in, and the mean is unsound if they are the majority.", "By our own rule, a cell is partly crystallised if its cations' strongest Bragg peak is over half a perfect crystal's. Glassy ones have 0.15 to 0.4 of it, and some lie between.", "The hybrid's gaps of these glasses can miss those of real films by about 2 eV either way. Silica's is 9.9 eV against a measured 8.9 (Afanas'ev and Stesmans, 2000)."], "why_null": "On silicon, melts by this potential put the conduction edges of Al₂O₃, AlN and ZrO₂ 0.9 to 1.7 eV below those from internal photoemission, so such melts' barriers are left null where the cations are mostly Al or mostly Zr.", "against_photoemission": "This very pair wasn't compared. In the check's Al₂O₃ on Si, the insulator's conduction edge over the channel's valence edge is 1.37 eV below the median of 4 series of measurements (whose values span 0.6 eV), and the barrier for holes is 1.87 eV above the median of 6 series of measurements (whose values span 1.0 eV). Nitrogen moves the valence edge, and this design may miss by another amount.", "percent_of_stacks_with_a_gap": 70.0, "channel_gap_ev": 1.117, "values": {"electron_barrier_ev": null, "hole_barrier_ev": null, "insulator_gap_ev": 5.876, "density_g_cm3": 2.942, "optical_permittivity": 2.98}, "standard_errors_of_sampling": {"electron_barrier_ev": null, "hole_barrier_ev": null, "insulator_gap_ev": 0.108, "density_g_cm3": 0.034, "optical_permittivity": 0.022}, "standard_deviation_between_stacks_ev": 0.692, "with_the_glass_edges_from": {"r2scan": {"electron_barrier_ev": null, "hole_barrier_ev": null}, "hse06": {"electron_barrier_ev": null, "hole_barrier_ev": null}, "dielectric_dependent_pbe0_at_rest": {"electron_barrier_ev": null, "hole_barrier_ev": null}}, "tests_of_the_structures": {"stacks": {"calculated": 10, "passed": 10}, "cells_of_the_glass": {"calculated": 6, "passed": 6}}, "definitions": "The barrier for holes is the channel's valence edge less the insulator's, and that for electrons is the insulator's conduction edge less the channel's. By our own rule, the glass's valence edge passes over one filled level for every 20 anions, which in oxides usually puts it 0.2 to 0.7 eV under the highest, and with nitrogen can put it further. Its conduction edge passes over up to as many empty levels that are spread over fewer than ten atoms.", "run_times": ["r²SCAN and HSE06 on the channel's crystal in our DFT code (8 atoms): 26 s on 16 vCPUs (Intel Xeon).", "melt and quench of the insulator on the channel with PET-MAD, 10 runs (242 atoms): 604 to 11,287 s each on 16 vCPUs (AMD EPYC, Intel Xeon).", "r²SCAN relaxation of the stack in our DFT code, 10 runs (242 atoms): 94 to 238 s each on 16 vCPUs (AMD EPYC, Intel Xeon).", "melt, quench and vibrations of the glass with PET-MAD, on its energy's gradient, 6 runs (130 atoms): 3,386 to 4,934 s each on 4 vCPUs (Intel Xeon).", "r²SCAN relaxation of the glass in our DFT code, 6 runs (130 atoms): 61 to 313 s each on 16 vCPUs (AMD EPYC, Intel Xeon).", "levels of the glass in our DFT code, once with HSE06 and twice with dielectric-dependent PBE0, 6 runs (130 atoms): 132 to 241 s each on 16 vCPUs (AMD EPYC)."]}